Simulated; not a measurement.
{"formula": "Hg2OsF8", "space_group": "P-1", "property": "Mössbauer parameters", "of": {"nucleus": "189Os"}, "method": {"name": "r²SCAN", "program": "dft", "known_error": "These runs use the DFT code's usual PAW data, as the ground state did."}, "notes": ["The parameters are for atoms at rest. Velocities are for the γ ray of 36.2 keV. The coupling is eQVzz, for the ground level's tabulated quadrupole moment Q of +860 mb (Stone, IAEA, INDC(NDS)-0833, 2021).", "The hyperfine field rests on the calculated magnetic order, leaves out its orbital and dipolar parts, which can be as large, and isn't given as a value. It has hardly been tested at this nucleus, and may be several times off.", "The isomer shift is against a source of ¹⁸⁹Ir, from the density at the nucleus by a straight line that is fitted to the measured shifts of 5 sites. So few sites, none of them in an alloy, make the known error itself unsure, and three of them are complex ions, which we calculated in salts of our own choice. We haven't compared this nucleus's calculated couplings with measured ones.", "Spin–orbit coupling is left out, which can move the gradients at and beside Hg and Os. In our tests it moved some heavy elements' by next to nothing, and Bi's in Bi₂Se₃ by over half.", "The gradients are those of the magnetic state, whose order, uneven filling of the orbitals or slight distortion can give a site a gradient or an asymmetry that the structure's symmetry forbids.", "The gradient at Os depends on how its open d shell is filled, which spin–orbit coupling, left out here, can change. In our tests on four salts of Fe with nearly degenerate d orbitals, the splittings were mostly 1.6 to 3 times too large.", "The remaining notes are on the crystal's structure and ground state.", "The magnetic orders were compared without spin–orbit coupling, which is strong on Os, and can change which is lowest.", "r²SCAN can choose the wrong magnetic order, or give one to a crystal that really has none."], "caution": "The crystal's structure or ground state is in some doubt; see the notes after the results.", "structure": {"cell": {"a": 4.536, "b": 5.797, "c": 6.624, "alpha": 72.04, "beta": 83.4, "gamma": 77.36}, "sites": [["Hg", "2i", 0.1877, 0.6382, 0.6449], ["Os", "1a", 0, 0, 0], ["F", "2i", 0.1036, 0.986, 0.2843], ["F", "2i", 0.251, 0.6946, 0.9644], ["F", "2i", 0.2953, 0.1905, 0.8654], ["F", "2i", 0.288, 0.4115, 0.4122]], "relaxed_in": "r²SCAN", "starting_structure": "a calculated one from the Alexandria database"}, "values": {"sites": {"Os": {"isomer_shift_mm_per_s": 1.14, "quadrupole_coupling_mm_per_s": 12.29, "Vzz_1e21_V_per_m2": 17.3, "asymmetry": 0.56, "Vzz_axis": "towards a neighbouring F", "contact_hyperfine_field_T": null}}}, "ground_state": {"method": "r²SCAN", "program": "dft", "energy_above_hull_meV_per_atom": 26, "magnetic_order": "antiferromagnetic"}, "notes_on_the_results": {"notes": ["At Os the calculation gives a contact hyperfine field of size 100.4 T.", "By Löwdin's projections in the DFT code, Os's d orbitals hold 5.63 electrons, and dxy + dx²−y² − (dxz + dyz)/2 − dz² is +0.51, with z along the axis of Vzz. These counts move charge from anions to cations, so they compare only between sites with like neighbours, and to about 0.03 electron. A positive imbalance makes Vzz more positive, but uneven p orbitals, which aren't counted, often outweigh it.", "The remaining notes are on the crystal's structure and ground state.", "Without a U, the gap in r²SCAN of a compound with moments on an open d shell can be several times too narrow.", "By the formula's charges, its Os has four 5d electrons, and in an octahedron spin–orbit coupling usually leaves such an ion with no moment (J = 0). So the real crystal may well have no moments on Os, and no order of them. In our tests K₂OsBr₆ and Ba₂YIrO₆ kept their moments even with the coupling, though both are really non-magnetic (Warzanowski et al., doi:10.1103/PhysRevB.108.125120, 2023; and Hammerath et al., arXiv:1707.06027, 2017)."]}, "run_times": {"this_property": ["r²SCAN single point with electric field gradients (22 atoms, 140 k-points, spin-polarised): 27 s on 16 vCPUs (Intel Xeon).", "r²SCAN single point (22 atoms, 140 k-points, spin-polarised): 67 s on 16 vCPUs (Intel Xeon).", "Together these used 25 vCPU-minutes."]}}